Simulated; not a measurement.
{"formula": "KNa3Cd4F12", "space_group": "Im-3", "property": "spin–orbit splittings at the band edges", "method": {"name": "r²SCAN with spin–orbit coupling", "program": "dft", "known_error": "In our tests on 11 semiconductors with no atom heavier than tellurium, r²SCAN's split-off energies were typically 5% under the measured ones (in Carrier and Wei, arXiv:cond-mat/0403409), while its gaps are usually too narrow, and its spin splittings have had only one test against measurement (Sakano et al., arXiv:1205.3005)."}, "notes": ["The bands, and so the gap, were made self-consistent with spin–orbit coupling, with no atom moved.", "The crystal has an inversion, which with time reversal keeps every level twofold, so no band's spins are split.", "The remaining notes are on the crystal's structure and ground state.", "The gap of a halide in r²SCAN is typically 25 to 35% too narrow, by our tests."], "values": {"r²SCAN_gap_without_the_coupling_eV": 4.03, "r²SCAN_gap_with_the_coupling_eV": 4.02, "valence_top_at": "H", "conduction_bottom_at": "Γ", "valence_spin_splitting_meV": 0, "valence_spin_splitting_coefficient_α_eV_Å": 0, "conduction_spin_splitting_meV": 0, "conduction_spin_splitting_coefficient_α_eV_Å": 0}, "structure": {"cell": {"a": 8.39}, "sites": [["K", "2a", 0, 0, 0], ["Na", "6b", 0, 0.5, 0.5], ["Cd", "8c", 0.25, 0.25, 0.25], ["F", "24g", 0, 0.1821, 0.3042]], "relaxed_in": "r²SCAN", "starting_structure": "a calculated one from the Alexandria database"}, "ground_state": {"method": "r²SCAN", "program": "dft", "energy_above_hull_meV_per_atom": 28, "magnetic_order": "none"}, "notes_on_the_results": {"notes": ["Without the coupling, neither edge is a threefold level that lies clear of the other bands, so no split-off energy is given."]}, "run_times": {"this_property": ["r²SCAN+SOC single point with band energies (20 atoms, 32 k-points, with a search for the band edges over many further k-points): 8 s on 16 vCPUs (AMD EPYC)."]}}